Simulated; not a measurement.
{"series": "surface segregation, as the crystal changes (dopant: Bi; face: (110); cover: Cl)", "what_changes": "the crystal", "about": "These values are gathered from the members' own records, and the series may have further members that aren't given here. A pair of members is compared in the methods that have both. The methods disagree on it if two put it in opposite orders, each by more than any stated margin, and it's otherwise too close to tell if one is within that margin. Signs are counted likewise. A percentage is null where the mean size is within the margin. Agreement between methods doesn't show that they're right.", "quantities": [{"quantity": "the segregation energy from a deep layer to the lowest site in the outermost layer of the atoms that it replaces, with any cover left in place, in eV", "methods_and_checks": ["Plane-wave PAW DFT on slabs in the DFT code, with no zero-point terms. The structures were relaxed with r²SCAN+rVV10, and any other method is a single point on those. This sort of step missed our check against measurements. Against 6 measured segregation enthalpies on Si(001) and Ge(001), r²SCAN+rVV10 was off by 0.29 eV on average (53% of their mean size), and too low in 4. On the same structures the error was 0.30 eV (53%) in HSE06-D3(BJ), 0.26 eV (47%) in rev-vdW-DF2, 0.28 eV (51%) in RPBE. Of 9 differences over 0.3 eV between those cases, r²SCAN+rVV10 had the right sign in 8, and was off by 0.39 eV (72%) on average. The references are all one laboratory's, from growth that may not have reached equilibrium, and no compound was checked. RPBE has no dispersion term, so can put a state that dispersion binds, as it does a large adsorbed molecule, far too high. The methods' agreement is therefore also counted without it. "], "members": [{"member": "Ge", "note": "On a finer k-mesh, r²SCAN+rVV10 gives -0.75 eV.", "r²SCAN+rVV10": -0.82, "HSE06-D3(BJ)": -0.7, "rev-vdW-DF2": -0.8, "RPBE": -0.87}, {"member": "Si", "note": "On a finer k-mesh, r²SCAN+rVV10 gives -0.14 eV. The program warned of one of its states in HSE06-D3(BJ).", "r²SCAN+rVV10": -0.22, "HSE06-D3(BJ)": -0.04, "rev-vdW-DF2": -0.32, "RPBE": -0.41}], "agreement": {"margin": 0.03, "all methods but RPBE": {"on_each_member's_sign": {"agree": 2, "disagree": 0}, "on_each_pair's_order": {"agree": 1, "disagree": 0}}, "all methods": {"on_each_member's_sign": {"agree": 2, "disagree": 0}, "on_each_pair's_order": {"agree": 1, "disagree": 0}}, "HSE06-D3(BJ) against r²SCAN+rVV10": {"on_each_member's_sign": {"agree": 2, "disagree": 0}, "on_each_pair's_order": {"agree": 1, "disagree": 0}, "mean_difference": 0.15, "mean_absolute_difference_as_percent_of_the_mean_size": 28.8, "mean_absolute_difference_in_changes_between_members_as_percent_of_their_mean_size": 10.0}, "rev-vdW-DF2 against r²SCAN+rVV10": {"on_each_member's_sign": {"agree": 2, "disagree": 0}, "on_each_pair's_order": {"agree": 1, "disagree": 0}, "mean_difference": -0.04, "mean_absolute_difference_as_percent_of_the_mean_size": 11.5, "mean_absolute_difference_in_changes_between_members_as_percent_of_their_mean_size": 20.0}, "RPBE against r²SCAN+rVV10": {"on_each_member's_sign": {"agree": 2, "disagree": 0}, "on_each_pair's_order": {"agree": 1, "disagree": 0}, "mean_difference": -0.12, "mean_absolute_difference_as_percent_of_the_mean_size": 23.1, "mean_absolute_difference_in_changes_between_members_as_percent_of_their_mean_size": 23.3}}}, {"quantity": "the segregation energy from a deep layer to the lowest site in the second outermost layer of the atoms that it replaces, with any cover left in place, in eV", "methods_and_checks": ["Plane-wave PAW DFT on slabs in the DFT code, with no zero-point terms. The structures were relaxed with r²SCAN+rVV10, and any other method is a single point on those. This sort of step missed our check against measurements. Against 6 measured segregation enthalpies on Si(001) and Ge(001), r²SCAN+rVV10 was off by 0.29 eV on average (53% of their mean size), and too low in 4. On the same structures the error was 0.30 eV (53%) in HSE06-D3(BJ), 0.26 eV (47%) in rev-vdW-DF2, 0.28 eV (51%) in RPBE. Of 9 differences over 0.3 eV between those cases, r²SCAN+rVV10 had the right sign in 8, and was off by 0.39 eV (72%) on average. The references are all one laboratory's, from growth that may not have reached equilibrium, and no compound was checked. RPBE has no dispersion term, so can put a state that dispersion binds, as it does a large adsorbed molecule, far too high. The methods' agreement is therefore also counted without it. "], "members": [{"member": "Ge", "note": "On a finer k-mesh, r²SCAN+rVV10 gives -0.48 eV.", "r²SCAN+rVV10": -0.56, "HSE06-D3(BJ)": -0.5, "rev-vdW-DF2": -0.6, "RPBE": -0.64}, {"member": "Si", "note": "On a finer k-mesh, r²SCAN+rVV10 gives 0.03 eV. The program warned of one of its states in HSE06-D3(BJ).", "r²SCAN+rVV10": -0.05, "HSE06-D3(BJ)": 0.11, "rev-vdW-DF2": -0.12, "RPBE": -0.16}], "agreement": {"margin": 0.03, "all methods but RPBE": {"on_each_member's_sign": {"agree": 1, "disagree": 1}, "on_each_pair's_order": {"agree": 1, "disagree": 0}}, "all methods": {"on_each_member's_sign": {"agree": 1, "disagree": 1}, "on_each_pair's_order": {"agree": 1, "disagree": 0}}, "HSE06-D3(BJ) against r²SCAN+rVV10": {"on_each_member's_sign": {"agree": 1, "disagree": 1}, "on_each_pair's_order": {"agree": 1, "disagree": 0}, "mean_difference": 0.11, "mean_absolute_difference_as_percent_of_the_mean_size": 36.1, "mean_absolute_difference_in_changes_between_members_as_percent_of_their_mean_size": 19.6}, "rev-vdW-DF2 against r²SCAN+rVV10": {"on_each_member's_sign": {"agree": 2, "disagree": 0}, "on_each_pair's_order": {"agree": 1, "disagree": 0}, "mean_difference": -0.055, "mean_absolute_difference_as_percent_of_the_mean_size": 18.0, "mean_absolute_difference_in_changes_between_members_as_percent_of_their_mean_size": 5.9}, "RPBE against r²SCAN+rVV10": {"on_each_member's_sign": {"agree": 2, "disagree": 0}, "on_each_pair's_order": {"agree": 1, "disagree": 0}, "mean_difference": -0.095, "mean_absolute_difference_as_percent_of_the_mean_size": 31.1, "mean_absolute_difference_in_changes_between_members_as_percent_of_their_mean_size": 5.9}}}, {"quantity": "the segregation energy from a deep layer to a bare top site, whose covering atom goes to the gas as half a molecule, in eV", "methods_and_checks": ["Plane-wave PAW DFT on slabs in the DFT code, with no zero-point terms. The structures were relaxed with r²SCAN+rVV10, and any other method is a single point on those. This sort of step missed our check against measurements. Against 6 measured segregation enthalpies on Si(001) and Ge(001), r²SCAN+rVV10 was off by 0.29 eV on average (53% of their mean size), and too low in 4. On the same structures the error was 0.30 eV (53%) in HSE06-D3(BJ), 0.26 eV (47%) in rev-vdW-DF2, 0.28 eV (51%) in RPBE. Of 9 differences over 0.3 eV between those cases, r²SCAN+rVV10 had the right sign in 8, and was off by 0.39 eV (72%) on average. The references are all one laboratory's, from growth that may not have reached equilibrium, and no compound was checked. RPBE has no dispersion term, so can put a state that dispersion binds, as it does a large adsorbed molecule, far too high. The methods' agreement is therefore also counted without it. "], "members": [{"member": "Ge", "note": "On a finer k-mesh, r²SCAN+rVV10 gives -0.55 eV.", "r²SCAN+rVV10": -0.62, "HSE06-D3(BJ)": -0.71, "rev-vdW-DF2": -0.58, "RPBE": -0.98}, {"member": "Si", "note": "On a finer k-mesh, r²SCAN+rVV10 gives -0.03 eV. The program warned of one of its states in HSE06-D3(BJ).", "r²SCAN+rVV10": -0.11, "HSE06-D3(BJ)": -0.11, "rev-vdW-DF2": -0.26, "RPBE": -0.73}], "agreement": {"margin": 0.03, "all methods but RPBE": {"on_each_member's_sign": {"agree": 2, "disagree": 0}, "on_each_pair's_order": {"agree": 1, "disagree": 0}}, "all methods": {"on_each_member's_sign": {"agree": 2, "disagree": 0}, "on_each_pair's_order": {"agree": 1, "disagree": 0}}, "HSE06-D3(BJ) against r²SCAN+rVV10": {"on_each_member's_sign": {"agree": 2, "disagree": 0}, "on_each_pair's_order": {"agree": 1, "disagree": 0}, "mean_difference": -0.045, "mean_absolute_difference_as_percent_of_the_mean_size": 12.3, "mean_absolute_difference_in_changes_between_members_as_percent_of_their_mean_size": 17.6}, "rev-vdW-DF2 against r²SCAN+rVV10": {"on_each_member's_sign": {"agree": 2, "disagree": 0}, "on_each_pair's_order": {"agree": 1, "disagree": 0}, "mean_difference": -0.055, "mean_absolute_difference_as_percent_of_the_mean_size": 26.0, "mean_absolute_difference_in_changes_between_members_as_percent_of_their_mean_size": 37.3}, "RPBE against r²SCAN+rVV10": {"on_each_member's_sign": {"agree": 2, "disagree": 0}, "on_each_pair's_order": {"agree": 1, "disagree": 0}, "mean_difference": -0.49, "mean_absolute_difference_as_percent_of_the_mean_size": 134.2, "mean_absolute_difference_in_changes_between_members_as_percent_of_their_mean_size": 51.0}}}]}